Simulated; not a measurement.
{"formula": "AgBiF4", "space_group": "I4_1/amd", "property": "effective masses", "method": {"name": "r²SCAN without spin–orbit coupling or phonons, as the bare bands' conductivity masses, averaged over each edge's carriers at 300 K", "program": "The DFT code and BoltzTraP2 26.3.1"}, "notes": ["A carrier's mass is the harmonic mean over directions.", "The distance to the next band is the least at one k-point, among the states within 0.1 eV of the edge.", "A density-of-states mass gives the effective density of states at 300 K, and can lie under the conductivity mass where a band isn't parabolic.", "Spin–orbit coupling on its heavy atoms can change the masses markedly.", "Coordinates of k are in the reciprocal axes of the conventional cell.", "The remaining notes are on the crystal's structure and ground state.", "r²SCAN puts Cu's and Ag's filled d levels too high, so such a compound's gap is typically 1 to 2 eV too narrow, and can close.", "With spin–orbit coupling a gap in r²SCAN is usually too narrow, so it needn't be nearer the real one than the gap without."], "caution": "Some of these results are doubtful; see the notes after them.", "values": {"electron_mass_mₑ": 1.3, "electron_masses_by_direction_mₑ": {"in the ab plane": 0.87, "along c": 13}, "electron_density_of_states_mass_mₑ": 4.3, "effective_density_of_conduction_states_at_300_K_per_cm3": 2.2e+20, "conduction_bottom_at": "near k = (0.56, 0, 0)", "distance_to_the_next_conduction_band_eV": 1.02, "hole_mass_mₑ": 11, "hole_masses_by_direction_mₑ": {"in the ab plane": 9.7, "along c": 14}, "hole_density_of_states_mass_mₑ": 8.6, "effective_density_of_valence_states_at_300_K_per_cm3": 6.3e+20, "valence_top_at": "Γ", "distance_to_the_next_valence_band_eV": 0.04}, "structure": {"origin_choice": 2, "cell": {"a": 5.708, "c": 11.148}, "sites": [["Ag", "4a", 0, 0.75, 0.125], ["Bi", "4b", 0, 0.25, 0.375], ["F", "16f", 0.2728, 0, 0]], "relaxed_in": "r²SCAN", "starting_structure": "a calculated one from the Open Quantum Materials Database"}, "ground_state": {"method": "r²SCAN", "program": "dft", "energy_above_hull_meV_per_atom": 17, "magnetic_order": "none"}, "notes_on_the_results": {"on_the_method": {"known_error": "We have no test on bands as narrow as its holes', whose masses depend strongly on the functional, and whose real carriers often hop as small polarons."}}, "run_times": {"this_property": ["r²SCAN single point with band energies (12 atoms, 75 k-points, bands at 38 k-points): 6 s on 4 vCPUs (AMD EPYC).", "r²SCAN single point with band energies, 4 runs (12 atoms, 75 k-points): from 11 s (bands at 193 k-points) to 17 s (bands at 320 k-points) on 16 vCPUs (AMD EPYC), summing to 57 s.", "BoltzTraP2, band interpolation and Boltzmann transport (12 atoms, 9 bands, 442 irreducible k-points): 7 s on 4 vCPUs (Intel Xeon).", "Together these used 16 vCPU-minutes."]}}